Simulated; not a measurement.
{"title": "The residual resistivity of RuAl (CsCl type) with P on sites of Al, 6.1 for each 100 of all its sites, which is 12% of its Al sites", "composition, at.%": {"Ru": 50.0, "Al": 43.9, "P": 6.1}, "the perfect crystal": "RuAl (CsCl type), Pm-3m (221)", "series": ["The residual resistivity of RuAl (CsCl type) with P on sites of Al", "The residual resistivity of RuAl (CsCl type) with defects, about 6 for each 100 of all the crystal's sites", "The residual resistivity of aluminides with P on sites of Al, about 6 for each 100 of all the crystal's sites"], "method": "The Kubo–Greenwood formula, summed by our own script on the levels and velocities of plane-wave PAW DFT in VASP 6.6.1, in r²SCAN, PBEsol and LDA, all on structures that PBEsol relaxed at 400 eV on 2×2×2 k-points. Each method has one self-consistent run on each cell, on 8 other inequivalent k-points, at 400 eV, with a Gaussian smearing of 0.1 eV and the PBE PAW datasets Al, P and Ru. The runs have no spin, and no moments were tried. A periodic cell conducts perfectly by itself, so each one's conductivity, as a mean over directions, was summed with an added scattering rate η of 0.1 to 0.5 eV (a Lorentzian's half width), and fitted to 1/(ρ + aη) + cη. The result is the cells' mean ρ, and the extrapolation is our own. The atoms are at rest, so it leaves out phonons, as well as grain boundaries, surfaces, spin–orbit coupling and localisation beyond the cell.", "structures found by": "Three supercells of different shapes each had 106 Ru and 106 Al sites. In each, 13 random Al atoms were replaced by P. Each cell was shaken and relaxed on the learned potential PET-MAD, and PBEsol then relaxed its atoms and its cell. The disorder is frozen in, and wasn't annealed. We didn't calculate whether the crystal would hold so much, or would hold it in this form, so a real film may instead have other defects, clusters or a second phase.", "our tests": "We compared about 680 of our results with about 3 defects for each 100 sites, in PBEsol, with the dilute limit by another method and program, which they needn't match exactly. In hosts with ample carriers, about 530 defects with no spin gave a median of 0.99 times that limit, with four fifths between 0.78 and 1.22 times, and all between 0.3 and 2.5. Another 70 weak scatterers, whose limit is under 5 µΩ·cm, gave 0.8 to 2.3 times, and 34 that were run with spin 0.2 to 1.9. In semimetals and other hosts with few carriers, 46 gave 0.1 to 3.3 times. That leaves out the cases that we call unresolved and ten whose guests lay in another place, and no larger amount was compared. The functionals share these errors, so their spread is no bound on them.", "lab check": "This method narrowly passed its lab check on crystals. r²SCAN (or PBEsol, for three with moments) was off by a factor of 1.32 on average, where our limit for passing is 1.35, against the measured residual resistivities of 21 crystals with 2 to 26% of vacancies or solutes. It gave 0.6 to 1.3 times the measured value, but 3.5 times for one nitride whose perfect crystal is unstable. It put in the right order all ten pairs that differ only in amount, and whose measured values differ by over 20%. None had interstitials or exchanged atoms, and none was of NiAl, TiN, Ru, Mo, Rh or Ir.", "results": {"r²SCAN": {"the residual resistivity, in µΩ·cm": 10.2, "the same from each cell alone, µΩ·cm": [9.7, 9.6, 11.3], "the same from η of 0.2 to 0.6 eV, µΩ·cm": 10.9, "the same for the perfect crystal, which should give zero, µΩ·cm": 0.2, "states at the Fermi level, per eV and atom": 0.67, "the perfect crystal's states there": 0.78}, "PBEsol": {"the residual resistivity, in µΩ·cm": 9.6, "the same from each cell alone, µΩ·cm": [8.7, 9.8, 10.4], "the same from η of 0.2 to 0.6 eV, µΩ·cm": 10.4, "the same for the perfect crystal, which should give zero, µΩ·cm": 0.2, "states at the Fermi level, per eV and atom": 0.7, "the perfect crystal's states there": 0.81}, "LDA": {"the residual resistivity, in µΩ·cm": 9.6, "the same from each cell alone, µΩ·cm": [8.7, 9.8, 10.4], "the same from η of 0.2 to 0.6 eV, µΩ·cm": 10.4, "the same for the perfect crystal, which should give zero, µΩ·cm": 0.2, "states at the Fermi level, per eV and atom": 0.7, "the perfect crystal's states there": 0.81}}, "the methods' range, as % of their mean": 6, "the resistivity over the number of defects for each 100 of all the sites, µΩ·cm": {"r²SCAN": 1.7, "PBEsol": 1.6, "LDA": 1.6}, "the relaxed cells, in PBEsol": {"density, g/cm³": 8.2, "the perfect crystal's density, g/cm³": 8.06, "swelling over the perfect crystal with as many sites, % by volume (unsure by 0.5 points or more)": -1.3, "the largest principal strain of any cell against the perfect crystal, at equal volumes, % (unsure by up to 2 points)": 0.2, "rms move of the atoms from their sites, Å": 0.08, "shortest and typical distance from an atom of the first element to the nearest of the second, Å": {"P–P": [3.06, 3.81], "P–Al": [2.88, 2.95], "P–Ru": [2.35, 2.42], "Al–Al": [2.81, 2.9], "Al–Ru": [2.47, 2.54], "Ru–Ru": [2.66, 2.87]}}, "the first cell": {"vectors, Å": [[-0.002, -11.839, 5.93], [2.959, -5.921, -11.865], [14.826, 2.966, 2.971]], "atoms, Å": [["Al", 4.48, -10.3, -7.43], ["Al", 4.51, -16.21, -4.47], ["Al", 4.36, -13.34, -4.39], ["Al", 4.46, -13.33, -1.49], ["Al", 4.45, -10.37, -4.45], ["Al", 4.45, -10.37, -1.47], ["Al", 4.53, -10.4, 1.5], ["Al", 4.44, -10.35, 4.44], ["Al", 4.44, -7.4, -7.34], ["Al", 4.45, -7.39, -4.44], ["Al", 4.44, -7.38, -1.53], ["Al", 4.45, -7.39, 4.44], ["Al", 4.46, -4.43, -7.43], ["Al", 4.38, -4.43, -4.46], ["Al", 4.47, -4.42, -1.56], ["Al", 7.4, -10.38, -7.35], ["Al", 4.37, -13.32, 1.47], ["Al", 4.45, -1.48, -1.5], ["Al", 4.52, -1.42, 1.49], ["Al", 7.38, -16.35, -4.47], ["Al", 7.42, -13.33, -1.49], ["Al", 7.42, -10.31, -4.45], ["Al", 7.32, -10.37, -1.48], ["Al", 7.42, -10.29, 1.48], ["Al", 7.33, -10.43, 4.43], ["Al", 7.4, -7.39, -7.43], ["Al", 7.42, -7.47, -4.43], ["Al", 7.4, -7.38, -1.48], ["Al", 7.49, -7.42, 1.41], ["Al", 10.44, -13.31, -4.38], ["Al", 7.39, -4.44, -7.5], ["Al", 7.4, -4.43, -1.4], ["Al", 7.48, -4.45, 1.49], ["Al", 10.34, -10.32, -7.42], ["Al", 7.34, -1.5, -1.41], ["Al", 7.42, -1.48, 1.47], ["Al", 10.36, -7.4, -7.42], ["Al", 7.42, -10.36, 7.38], ["Al", 10.33, -13.41, -1.48], ["Al", 10.37, -10.36, -4.52], ["Al", 10.34, -10.37, 1.5], ["Al", 10.36, -7.39, -4.44], ["Al", 10.37, -7.31, -1.49], ["Al", 10.36, -7.42, 1.5], ["Al", 10.44, -7.34, 4.45], ["Al", 13.32, -13.31, -4.44], ["Al", 10.34, -4.41, -7.4], ["Al", 10.44, -4.42, -4.44], ["Al", 10.37, -4.49, -1.5], ["Al", 10.37, -4.43, 1.49], ["Al", 10.36, -4.45, 4.45], ["Al", 10.43, -1.46, -4.52], ["Al", 10.37, -1.46, 1.55], ["Al", 13.34, -7.4, -7.42], ["Al", 10.38, 1.49, 1.55], ["Al", 13.26, -13.31, -1.49], ["Al", 13.33, -10.38, -4.43], ["Al", 13.42, -10.36, -1.48], ["Al", 13.31, -10.37, 1.49], ["Al", 13.4, -10.35, 4.46], ["Al", 13.32, -7.41, -4.44], ["Al", 13.33, -7.4, -1.47], ["Al", 13.32, -7.41, 1.5], ["Al", 13.27, -7.39, 4.46], ["Al", 13.37, -7.4, 7.34], ["Al", 13.35, -4.44, -7.42], ["Al", 13.34, -4.42, -4.46], ["Al", 13.33, -4.42, -1.47], ["Al", 13.34, -4.43, 1.49], ["Al", 13.37, -4.45, 4.47], ["Al", 16.25, -10.37, -4.44], ["Al", 13.31, -1.45, -4.45], ["Al", 13.4, -1.46, -1.47], ["Al", 13.33, -1.45, 1.48], ["Al", 13.37, -1.47, 4.47], ["Al", 13.35, 1.5, 1.48], ["Al", 16.23, -4.5, -7.4], ["Al", 16.32, -10.28, -1.49], ["Al", 16.3, -10.35, 1.48], ["Al", 1.48, -13.38, 1.47], ["Al", 16.33, -7.4, -4.46], ["Al", 16.31, -7.41, -1.48], ["Al", 1.49, -10.34, -1.54], ["Al", 1.5, -10.42, 4.54], ["Al", 16.31, -4.43, -4.46], ["Al", 16.3, -4.43, -1.48], ["Al", 1.5, -7.41, -1.45], ["Al", 1.44, -7.32, 1.41], ["Al", 16.3, -1.49, -4.38], ["Al", 1.47, -4.43, -4.45], ["Al", 1.5, -4.44, -1.45], ["Al", 1.42, -4.51, 1.49], ["Al", 1.48, -1.45, -1.55], ["P", 4.44, -7.49, 1.51], ["P", 4.42, -4.36, 1.5], ["P", 7.41, -13.31, -4.46], ["P", 7.4, -7.4, 4.48], ["P", 7.39, -4.54, -4.47], ["P", 7.43, -13.2, 1.48], ["P", 10.37, -10.36, -1.5], ["P", 10.38, -10.25, 4.47], ["P", 10.36, -1.58, -1.5], ["P", 16.3, -13.32, -1.48], ["P", 1.47, -10.37, 1.46], ["P", 4.44, -13.35, -7.39], ["P", 4.44, -7.41, -10.38], ["Ru", 3.05, -11.92, -8.81], ["Ru", 17.76, -2.93, -8.79], ["Ru", 2.97, -14.8, -5.97], ["Ru", 2.88, -14.89, -3.03], ["Ru", 3.04, -11.9, -6.0], ["Ru", 2.98, -11.84, -2.95], ["Ru", 2.91, -11.76, 0.04], ["Ru", 2.92, -11.74, 2.92], ["Ru", 3.03, -8.82, -8.94], ["Ru", 2.95, -8.9, -5.93], ["Ru", 2.97, -8.88, -2.95], ["Ru", 2.98, -8.87, 0.14], ["Ru", 2.93, -8.78, 2.97], ["Ru", 2.97, -5.93, -9.0], ["Ru", 2.97, -5.92, -5.94], ["Ru", 2.95, -5.92, -2.95], ["Ru", 3.08, -5.9, 0.09], ["Ru", 3.06, -5.93, 2.9], ["Ru", 2.97, -2.95, -5.97], ["Ru", 2.98, -2.94, -2.95], ["Ru", 2.97, -2.97, 0.09], ["Ru", 2.9, -0.08, 0.04], ["Ru", 5.94, -14.71, -5.95], ["Ru", 5.97, -14.76, -3.03], ["Ru", 5.9, -11.94, -5.96], ["Ru", 6.0, -11.9, -3.05], ["Ru", 5.97, -11.9, 0.04], ["Ru", 5.97, -11.9, 2.91], ["Ru", 5.93, -8.89, -8.99], ["Ru", 5.93, -8.88, -5.94], ["Ru", 5.93, -8.88, -2.95], ["Ru", 5.87, -8.81, 0.06], ["Ru", 5.96, -8.77, 2.99], ["Ru", 5.94, -8.8, 5.92], ["Ru", 5.84, -6.0, -8.94], ["Ru", 5.97, -5.86, -5.9], ["Ru", 5.98, -5.86, -3.0], ["Ru", 5.82, -5.91, 0.13], ["Ru", 5.88, -5.96, 2.92], ["Ru", 6.0, -2.96, -5.87], ["Ru", 6.08, -2.96, -3.1], ["Ru", 5.88, -3.02, 0.04], ["Ru", 5.86, -3.04, 2.92], ["Ru", 5.92, 0.01, -0.02], ["Ru", 8.82, -14.74, -3.06], ["Ru", 8.87, -11.94, -5.9], ["Ru", 8.91, -11.8, -2.94], ["Ru", 8.87, -11.85, 0.0], ["Ru", 8.88, -11.92, 2.95], ["Ru", 8.89, -8.87, -5.94], ["Ru", 8.95, -8.93, -2.9], ["Ru", 8.94, -8.95, -0.07], ["Ru", 8.89, -8.92, 3.06], ["Ru", 8.87, -8.89, 5.84], ["Ru", 8.9, -5.91, -8.89], ["Ru", 8.84, -5.85, -5.89], ["Ru", 8.83, -5.83, -3.02], ["Ru", 8.89, -5.92, 0.0], ["Ru", 8.8, -6.01, 3.04], ["Ru", 8.76, -2.96, -5.78], ["Ru", 8.88, -2.88, -2.98], ["Ru", 8.94, -2.89, -0.05], ["Ru", 8.88, -2.97, 2.96], ["Ru", 9.03, 0.02, -0.16], ["Ru", 11.85, -14.81, -2.97], ["Ru", 11.78, -11.9, -5.98], ["Ru", 11.8, -11.77, -2.91], ["Ru", 11.78, -11.77, -0.06], ["Ru", 11.7, -11.83, 3.1], ["Ru", 11.86, -8.88, -5.93], ["Ru", 11.8, -8.93, -2.91], ["Ru", 11.8, -8.93, -0.04], ["Ru", 11.8, -8.95, 3.0], ["Ru", 11.8, -8.94, 5.91], ["Ru", 11.83, -5.91, -8.91], ["Ru", 11.85, -5.91, -5.94], ["Ru", 11.86, -5.91, -2.97], ["Ru", 11.86, -5.91, 0.02], ["Ru", 11.86, -5.91, 2.96], ["Ru", 11.86, -5.92, 5.96], ["Ru", 11.86, -2.95, -5.93], ["Ru", 11.81, -2.88, -2.91], ["Ru", 11.8, -2.89, -0.05], ["Ru", 11.87, -2.96, 2.97], ["Ru", 11.78, 0.01, -0.07], ["Ru", 11.88, 0.0, 2.96], ["Ru", 14.88, -14.73, -2.93], ["Ru", 14.9, -11.91, -2.91], ["Ru", 14.86, -11.89, -0.04], ["Ru", 14.79, -11.82, 2.95], ["Ru", 14.83, -8.88, -5.93], ["Ru", 14.82, -8.87, -2.97], ["Ru", 14.81, -8.88, 0.03], ["Ru", 14.86, -8.82, 3.02], ["Ru", 14.87, -8.81, 5.88], ["Ru", 14.82, -5.93, -5.91], ["Ru", 14.82, -5.92, -2.96], ["Ru", 14.82, -5.91, 0.01], ["Ru", 14.88, -5.98, 3.04], ["Ru", 14.98, -5.92, 5.94], ["Ru", 14.87, -2.89, -5.98], ["Ru", 14.8, -2.96, -2.98], ["Ru", 14.83, -2.96, 0.02], ["Ru", 14.81, -2.94, 2.95], ["Ru", 14.82, 0.01, 0.03], ["Ru", 14.91, 0.09, 3.02]]}, "run_times": ["relaxations with the learned potential PET-MAD, and not DFT, 4 runs (212 atoms): 21 to 30 s each on 4 vCPUs (AMD EPYC).", "PBEsol relaxation, in VASP, 4 runs (212 atoms): 563 to 3,358 s each on 32 vCPUs (AMD EPYC).", "r²SCAN single point with optical matrix elements, in VASP, 6 runs (212 atoms): 1,900 to 4,525 s each on 32 vCPUs (AMD EPYC, Intel Xeon).", "PBEsol single point with optical matrix elements, in VASP, 6 runs (212 atoms): 965 to 2,841 s each on 32 vCPUs (AMD EPYC, Intel Xeon).", "LDA single point with optical matrix elements, in VASP, 6 runs (212 atoms): 1,553 to 2,659 s each on 32 vCPUs (AMD EPYC)."]}